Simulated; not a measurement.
{"formula": "Ag2TiF6", "space_group": "P4_2/mnm", "property": "Seebeck coefficient against doping and temperature", "of": {"carriers": "holes"}, "method": {"name": "Boltzmann equation at a constant relaxation time, on HSE06's bands with spin–orbit coupling, as our own script fitted them to its levels and r²SCAN's", "program": "The DFT code and BoltzTraP2 26.3.1", "known_error": "In our only tests with gaps over 1 eV in r²SCAN, on three oxides and TiCoSb, whose gaps reach 2.2 eV, it fell short of all 14 measured coefficients, typically by a third. Our checks add no k-points between the lines that a note describes, so a value can occasionally be off by several times what they show, above all where many bands cross near an edge, as in a supercell."}, "notes": ["Each mass is that of one parabolic band with as many holes and the same conductivity or Seebeck coefficient.", "The values without an axis are for grains of all orientations side by side.", "While one sign of carrier conducts, the coefficient depends on how the relaxation time changes with energy, and not on its length. The second set of values has scattering in proportion to the density of states, which in doped crystals missed measurements by more, nearly always falling short, and sometimes had the wrong sign.", "Doping only moves the Fermi level in the static crystal's bands, which is crude at 10²¹ per cm³. Phonon drag and polarons are left out, and whether the crystal can be so doped or so heated isn't calculated.", "The remaining notes are on the crystal's structure and ground state.", "r²SCAN puts Cu's and Ag's filled d levels too high, so such a compound's gap is typically 1 to 2 eV too narrow, and can close."], "caution": "Some of these results are doubtful; see the notes after them.", "structure": {"cell": {"a": 5.188, "c": 10.321}, "sites": [["Ag", "4e", 0, 0, 0.3406], ["Ti", "2a", 0, 0, 0], ["F", "4f", 0.2548, 0.2548, 0], ["F", "8j", 0.3226, 0.3226, 0.3683]], "relaxed_in": "r²SCAN", "starting_structure": "a calculated one from the Alexandria database"}, "values": {"net_doping_per_cm3": [1e+18, 1e+19, 1e+20, 1e+21], "seebeck_coefficient_microvolt_per_K": {"300 K": [804, 606, 407, 210], "600 K": [865, 667, 468, 270], "900 K": [891, 693, 494, 295]}, "seebeck_coefficient_with_scattering_by_density_of_states_microvolt_per_K": {"300 K": [769, 570, 373, 184], "600 K": [855, 657, 459, 263], "900 K": [888, 690, 491, 293]}, "seebeck_coefficient_by_axis_microvolt_per_K": {"a": {"300 K": [846, 647, 449, 253], "600 K": [905, 707, 508, 310], "900 K": [918, 720, 522, 322]}, "c": {"300 K": [779, 581, 382, 182], "600 K": [821, 622, 424, 223], "900 K": [846, 648, 449, 249]}}, "conductivity_over_relaxation_time_1e18_per_ohm_m_s": {"300 K": [0.0024, 0.024, 0.24, 2.2], "600 K": [0.0015, 0.015, 0.15, 1.5], "900 K": [0.0012, 0.012, 0.12, 1.1]}, "conductivity_over_relaxation_time_by_axis_1e18_per_ohm_m_s": {"a": {"300 K": [0.0013, 0.013, 0.13, 1.3], "600 K": [0.0012, 0.012, 0.12, 1.2], "900 K": [0.0011, 0.011, 0.11, 1.1]}, "c": {"300 K": [0.0045, 0.045, 0.45, 4.0], "600 K": [0.0022, 0.022, 0.22, 2.0], "900 K": [0.0013, 0.013, 0.13, 1.2]}}, "fermi_level_below_the_valence_band_top_eV": {"300 K": [-0.19, -0.13, -0.07, -0.01], "600 K": [-0.43, -0.31, -0.19, -0.07], "900 K": [-0.69, -0.51, -0.33, -0.15]}, "conductivity_mass_in_electron_masses": {"300 K": [12, 12, 12, 13], "600 K": [18, 18, 18, 19], "900 K": [24, 24, 24, 25]}, "seebeck_mass_in_electron_masses": {"300 K": [11, 11, 11, 10], "600 K": [8.9, 8.9, 8.9, 8.7], "900 K": [7.2, 7.2, 7.2, 7.0]}, "highest_power_factor_over_relaxation_time_1e10_W_per_m_K2_s": {"300 K": 9.7, "600 K": 11, "900 K": 9.9}, "doping_at_that_power_factor_per_cm3": {"300 K": 1e+21, "600 K": 1e+21, "900 K": 1e+21}, "seebeck_coefficient_at_that_power_factor_microvolt_per_K": {"300 K": 210, "600 K": 270, "900 K": 295}, "gap_of_these_bands_eV": 4.14}, "ground_state": {"method": "r²SCAN", "program": "dft", "energy_above_hull_meV_per_atom": 11, "magnetic_order": "none"}, "notes_on_the_results": {"notes": ["The holes are so heavy that they may hop rather than move in bands, which the calculation assumes.", "The bands are r²SCAN's, corrected by a fit to HSE06's own levels at 36 k-points. Near the edges the fit misses a point that is left out of it by about 2 meV, on average.", "The bands have a gap of 4.14 eV, against a gap of 2.54 eV in r²SCAN with spin–orbit coupling.", "Within 0.3 eV of their top, the valence bands have maxima at Γ (one valley), at M (one valley, 0.03 eV lower), at R (2 valleys, 0.07 eV lower), at X (2 valleys, 0.10 eV lower) and further off at other points. Valleys with a barrier of under 15 meV between them count as one. Where two bands cross, the interpolation can make the crossing look like a valley.", "The sums count the calculated bands' states within 1.2 eV of the band edges, with BoltzTraP2's limit on the Fermi function's argument (fd._FD_XMAX) set to 60. For the second set, our script finds the mean squared velocity at each energy in bins of 0.005 meV, on up to eight randomly shifted k-meshes.", "BoltzTraP2 interpolated the bands from 154 k-points that symmetry leaves distinct, and misses further points near the edges by about 1 meV. The crystal's lattice planes lie up to 10.3 Å apart, so each k-point near a band edge was put on a line of 12 across the zone, at right angles to those planes. As a check, the sums were repeated with lines of half as many, and with a Fourier series that is smoother from one line to the next, each time with other random shifts. That changes the given tables of Seebeck coefficients and conductivities by 1% or less, with a coefficient's size taken as at least 86 μV/K and at most 500.", "The highest power factor is sought among the dopings of 10¹⁷ to 10²¹ per cm³ that give the coefficient the carriers' own sign, and leave the Fermi level within 0.5 eV of the gap. At 300, 600 and 900 K it is still rising at one of those limits.", "The remaining notes are on the crystal's structure and ground state.", "The crystal lies 11 meV per atom above another structure of this formula, one built by analogy with a form of Li₂HfF₆, in space group P-31m."]}, "run_times": {"this_property": ["r²SCAN+SOC single point with band energies, 4 runs (18 atoms, 36 k-points): from 11 s (bands at 9 k-points) to 21 s (bands at 33 k-points) on 16 vCPUs, summing to 60 s.", "Gaussian-process model of a hybrid's correction to the bands, 3 runs: 1 s each on 4 vCPUs (AMD EPYC), summing to 3 s.", "HSE06+SOC single point with band energies, 4 runs (18 atoms, 18 k-points, light settings): from 39 s (bands at 6 k-points) to 66 s (bands at 9 k-points) on 32 vCPUs (AMD EPYC), summing to 3.7 min.", "r²SCAN+SOC single point with band energies, 2 runs (18 atoms, 36 k-points, bands at 59 k-points): 42 to 43 s each on 16 vCPUs (Intel Xeon).", "BoltzTraP2, band interpolation and Boltzmann transport, 3 runs (18 atoms, 26 bands): from 43 s (154 irreducible k-points) to 48 s (83 irreducible k-points) on 4 vCPUs (AMD EPYC), summing to 2.3 min.", "BoltzTraP2, band interpolation and search for valleys (18 atoms, 26 bands, 42 irreducible k-points): 3 s on 4 vCPUs (AMD EPYC).", "Together these used 2.8 vCPU-hours."]}}